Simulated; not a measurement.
{"formula": "K2NiP2", "space_group": "Cmcm", "property": "relaxed structure and formation energy", "method": {"name": "r²SCAN", "program": "dft", "known_error": "On compounds other than oxides and halides in our tests, it missed measured formation enthalpies by 0.06 eV per atom and volumes by 1.6% on average. Its competing phases and elements may have used one too. Put on one zero, their energies agreed within 0.13 meV per atom in nine of ten, but about one magnetic run in fifty ended in another state."}, "notes": ["A learned potential took the relaxation's first steps, and DFT finished it. No distortion of lower symmetry was looked for, except any that an order of spins or orbitals brings, so the crystal may be unstable against one.", "The hull is built from a list of measured and predicted phases of these elements, in the same method. Most of those were relaxed by a learned potential and then loosely by DFT, which in a few left the potential's cell as it was.", "In our tests the cohesive energies of 22 transition metals missed by 0.4 eV per atom on average, and a compound carries its elements' errors in proportion.", "A label such as K1 counts that element's sites, in the structure's order.", "The formation energy is relative to bcc K, ferromagnetic fcc Ni and black P (measured enthalpies usually start from red P or else from white P, which lies higher).", "Our list of phases has no other structure of this formula, so none was compared."], "structure": {"cell": {"a": 6.407, "b": 13.724, "c": 5.55}, "sites": [["K", "4c", 0, 0.2125, 0.25], ["K", "4c", 0, 0.5843, 0.25], ["Ni", "4a", 0, 0, 0], ["P", "8g", 0.1698, 0.8998, 0.25]], "relaxed_in": "r²SCAN", "before_relaxation": {"source": "a measured one from the Crystallography Open Database", "space_group": "Cmcm", "cell": {"a": 6.43, "b": 13.648, "c": 5.644}, "sites": [["K", "4c", 0, 0.2133, 0.25], ["K", "4c", 0, 0.5864, 0.25], ["Ni", "4a", 0, 0, 0], ["P", "8g", 0.1701, 0.8979, 0.25]]}}, "values": {"formation_energy_eV_per_atom": -0.585, "energy_above_hull_meV_per_atom": 0, "cohesive_energy_eV_per_atom": 3.21, "band_gap_eV": 0.72, "gap_is_direct": false, "least_direct_gap_eV": 0.78, "density_g_per_cm3": 2.71, "volume_Å3_per_atom": 24.4, "magnetic_order": "none", "dimensions_of_bonding": 3, "is_polar": false, "nearest_neighbours_Å": {"P–P": 2.18, "Ni–P": 2.24, "K–Ni": 3.23, "K–P": 3.3}, "neighbours": {"K1": "2 Ni at 3.23 Å, 6 P (2 at 3.33 and 4 at 3.36 Å) and 4 K (2 at 3.66 and 2 at 3.93 Å)", "K2": "6 P (2 at 3.30 and 4 at 3.50 Å), 6 K (2 at 3.61, 2 at 3.66 and 2 at 3.93 Å) and 4 Ni at 3.68 Å", "Ni": "4 P at 2.24 Å, 2 Ni at 2.78 Å and 2 K at 3.23 Å", "P": "1 P at 2.18 Å, 2 Ni at 2.24 Å and 6 K at 3.30 to 3.50 Å"}, "lowest_mixture_of_other_formulas": [{"formula": "K5P4", "space_group": "C2/m", "share_of_atoms": 0.45, "formation_energy_eV_per_atom": -0.54, "structure_is_by_analogy": true}, {"formula": "KNiP", "space_group": "Cmce", "share_of_atoms": 0.3, "formation_energy_eV_per_atom": -0.521, "structure_is_by_analogy": true}, {"formula": "KNi2P2", "space_group": "C2/m", "share_of_atoms": 0.25, "formation_energy_eV_per_atom": -0.599, "structure_is_from": "Alexandria"}], "energy_above_that_mixture_meV_per_atom": -35}, "measured": ["Measured at an unlisted temperature: a = 6.430 Å, b = 13.648 Å and c = 5.644 Å (Zeitschrift für Kristallographie 193, 291, 1990; COD 8104513). The relaxed volume is 1.5% smaller. In the measured cell, the relaxed fractional coordinates put every atom within 0.03 Å of its measured place.", "Measured: volume 24.76 Å³/atom (diffraction)."], "notes_on_the_results": {"notes": ["Through its 4 P, Ni shares edges with 2 Ni. That count leaves out K.", "The relaxed crystal is itself among the listed phases, one from the Materials Project, and the Materials Project or the COD lists a sample in its space group.", "No moments survive from a start with parallel spins.", "The band gap is indirect, from the zone-boundary point k = (0, 1, 0) to a point near k = (0.55, 0, 0.32). The least direct gap lies at the zone-boundary point k = (0.5, 0.5, 0). Here k is in the reciprocal axes of the conventional cell.", "At its size, the gap in r²SCAN is typically 20 to 40% too narrow, by our tests, and can be under half the real one."]}, "run_times": {"relaxation_and_ground_state": ["r²SCAN single point, 3 runs (10 atoms): from 12 s (48 k-points, spin-polarised) to 15 s (192 k-points) on 4 vCPUs, summing to 39 s.", "r²SCAN relaxation (10 atoms, 96 k-points, 6 steps): 11 s on 16 vCPUs (AMD EPYC).", "r²SCAN single point with band energies (10 atoms, 90 k-points, bands at 101 k-points): 5 s on 16 vCPUs (AMD EPYC).", "r²SCAN single point with band energies, 2 runs (10 atoms, 90 k-points): 12 s (bands at 27 k-points) and 16 s (bands at 60 k-points) on 4 vCPUs (AMD EPYC).", "Together these used 8.7 vCPU-minutes."]}}